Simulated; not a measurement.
{"formula": "SrCuO2(O2)", "space_group": "P-1", "property": "refractive index and optical absorption", "method": {"name": "r²SCAN by independent particles, moved to HSE06's gap, without excitons, local fields, phonons or spin–orbit coupling", "program": "dft", "known_error": "We have no test on magnets, and in our tests on 54 other crystals with direct gaps over 1.2 eV, it missed the refractive index measured below the gap by 3% on average."}, "notes": ["The onsets share the error of HSE06's gap. We have no test on such magnets, and in our tests on 44 magnetic insulators of 3d metals HSE06 missed the measured gap by 0.7 eV on average.", "Coordinates of k are in the reciprocal axes of the conventional cell.", "The remaining notes are on the crystal's structure and ground state.", "r²SCAN can choose the wrong magnetic order, or give one to a crystal that really has none."], "caution": "Some of these results are doubtful; see the notes after them.", "values": {"refractive_index_at_long_wavelengths": 2.22, "electronic_permittivity": 4.94, "refractive_index_at_589_nm": 2.45, "refractive_index_at_589_nm_by_polarisation": {"at 44° from c": 2.15, "nearly perpendicular to the ac plane": 2.31, "at 42° from a": 2.85}, "birefringence_at_long_wavelengths": 0.554, "birefringence_at_589_nm": 0.697, "abbe_number": 5.3, "onset_of_direct_absorption_at_1_per_μm_eV": 2.84, "onset_above_band_gap_eV": 0.09, "onset_of_direct_absorption_at_10_per_μm_eV": 2.87, "direct_absorption_at_589_nm_per_μm": 0, "efficiency_of_an_ideal_solar_cell_0.5_μm_thick_by_direct_absorption_percent": 6.3}, "structure": {"cell": {"a": 4.476, "b": 5.661, "c": 6.469, "alpha": 76.23, "beta": 87.42, "gamma": 86}, "sites": [["Sr", "2i", 0.217, 0.0728, 0.2131], ["Cu", "2i", 0.1937, 0.3979, 0.655], ["O", "2i", 0.0692, 0.707, 0.5089], ["O", "2i", 0.269, 0.1007, 0.8158], ["O", "2i", 0.2882, 0.5942, 0.1216], ["O", "2i", 0.4896, 0.5389, 0.7782]], "relaxed_in": "r²SCAN", "starting_structure": "a calculated one from the Alexandria database"}, "ground_state": {"method": "r²SCAN", "program": "dft", "energy_above_hull_meV_per_atom": 91, "magnetic_order": "antiferromagnetic"}, "notes_on_the_results": {"notes": ["Every transition is moved up by 1.65 eV, which makes the least direct gap 2.84 eV, as in HSE06. The band gap in HSE06 is 2.75 eV, and without phonons nothing is absorbed between the two.", "The transition across r²SCAN's least direct gap, at a point near k = (−0.01, 0.23, 0.08), is weak: its Kane energy 2|p|²/m is 0.07 eV, as a mean over polarisations. No transition at that point up to 3.0 eV higher has a mean Kane energy of 1 eV. But absorption is strong just above that gap, so the transition across the least direct gap doesn't describe the edge.", "The polarisations' onsets lie close together: their spread, from where one reaches 1 per μm to where all do, is 0.02 eV.", "Up to 10 eV, the mean ε₂, smoothed, has 5 peaks, of which the lowest in energy and the most prominent are 10 at 3.7 eV, 3.1 at 5.4 eV, 1.7 at 6.3 eV and 2.9 at 7.9 eV.", "Sunlight (AM1.5G) offers 3.5 mA/cm² above the band gap of 2.75 eV, of which a film 500 nm thick on a mirror, with no reflection at its front, absorbs 2.8 by direct transitions. With only the radiative loss of a perfect absorber with that gap, a film's efficiency would be 6.3%. That is as uncertain as the absorption near the edge.", "The shift exceeds the gap that it corrects, so the strength of the absorption near the edge is uncertain. Where that absorption is strong, the index is uncertain too, even at long wavelengths. In a magnet one shift for all transitions is crude, and those within an ion's own shell, which colour many such crystals, are missing. Local fields, which are strong in a molecule or a molecular ion, would lower the index most along its bonds, and can halve the birefringence.", "The remaining notes are on the crystal's structure and ground state.", "Against the structure on which the magnetic orders were first compared, the lowest one's relaxation strains the crystal by up to 3.5% and shifts atoms by up to 0.12 Å.", "Where a spin is spread over several atoms, as here, the gap in r²SCAN was typically about half of HSE06's in our tests."]}, "run_times": {"this_property": ["HSE06 single point with band energies (12 atoms, 48 k-points, bands at 7 k-points, spin-polarised): 59 s on 16 vCPUs (AMD EPYC).", "r²SCAN single point with independent-particle optics, 2 runs (12 atoms, 240 k-points, spin-polarised): 62 s (1 k-point for the optics, 26 empty bands) and 4.9 min (46 empty bands) on 16 vCPUs (AMD EPYC).", "Together these used 1.9 vCPU-hours."]}}